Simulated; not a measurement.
{"formula": "MgS", "space_group": "Fm-3m", "property": "point defect", "of": {"defect": "O on S's site"}, "method": {"name": "HSE06 supercell at one k-point, with the atoms held where r²SCAN left them after a search in PBEsol, and corrected for its size", "program": "VASP 6.6.1, with our DFT code for the band gap and the permittivities, and pydefect 0.10.1 for the correction", "known_error": "This sort of defect wasn't checked systematically, but donors' levels deeper than 0.1 eV were 0.3 eV from measured ones on average, and anion vacancies' 0.5 eV; it binds localised holes less deeply than our study in r²SCAN, by up to 2 eV in the widest gaps."}, "notes": ["The remaining notes are on the crystal's structure and ground state.", "The gap in r²SCAN is typically 20 to 30% too narrow, by our tests."], "caution": "Some of these results are doubtful; see the notes after them.", "values": {"host_band_gap_eV": 3.81, "stable_charges": [2, 0], "transition_levels": [{"charges": "+2/0", "above_valence_band_eV": 0.12, "below_conduction_band_eV": 3.69}]}, "structure": {"cell": {"a": 5.204}, "sites": [["Mg", "4a", 0, 0, 0], ["S", "4b", 0.5, 0.5, 0.5]], "relaxed_in": "r²SCAN", "starting_structure": "a measured one from the Crystallography Open Database"}, "ground_state": {"method": "r²SCAN", "program": "our DFT code", "energy_above_hull_meV_per_atom": 0, "magnetic_order": "none"}, "notes_on_the_results": {"notes": ["Charges from +2 to −2 were calculated, in a supercell of 54 atoms whose images lie 11.0 Å apart. There, at one mean-value k-point, away from Γ, VASP relaxed 16 defect structures with PBEsol, and then, with r²SCAN, the best at each charge that the defect held. A relaxation stops, often at its first step in the second functional, once it is predicted to gain under 4 meV more in the first or 8 meV in the second, and that gain is counted. One that runs out of steps may have up to 50 meV left. The size correction (after Kumagai and Oba) uses a static permittivity of 14.5.", "VASP then ran HSE06 on four of the defect's structures and on the perfect cell, with the atoms held. Those are the states that were stable in r²SCAN or might become so, and the hybrid hasn't tested any other charge. The valence-band top is the perfect cell's highest level, moved by r²SCAN's step from its k-point to the true top, and the gap of 3.8 eV is HSE06's by our DFT code.", "As the Fermi level rises through the gap, the defect's charge goes from +2 to 0. (+2/0) lies 0.12 eV above the valence-band top and 3.69 eV below the conduction-band bottom. It takes more than one electron at once (negative U), and there the charge +1 lies 0.33 eV higher. No negative state was found to be stable in the gap (though the crossing (0/−1) lies only 0.30 eV inside the conduction band).", "Counting from the valence-band top, the study from r²SCAN's energies, in the same gap, has (+1/0) at 0.07 eV. That study's energy at a charge of +1 isn't plain r²SCAN's, whose self-interaction tends to spread a carrier. The trapped hole's energy is taken from its orbital, as calculated in the same structure without that carrier.", "At a charge of 0, it has 4 Mg at 2.12 to 2.15 Å, where S had 6 Mg at 2.60 Å, and lies 0.4 Å off the site. At a charge of +2, it has 1 S at 1.71 Å and 2 Mg at 2.00 Å, where S had 6 Mg at 2.60 Å, and lies 2.0 Å off the site.", "That near the valence-band top, and at so high a charge, (+2/0) may not lie in the gap at all, given the error of the correction for the cell's size.", "At a charge of +2 it has moved so far that it is really an interstitial beside a vacancy. An electron that might trap itself beside it wasn't sought. Only the nearest neighbours are listed, so longer bonds may be left out.", "HSE06 often makes so wide a gap too narrow, by a few tenths of an eV or, in the widest, by over 2 eV, so levels may lie further from one edge or both than is given, and one just inside the true gap may be missed.", "The remaining notes are on the crystal's structure and ground state.", "Learned potentials relaxed some other structures of this formula and put them higher, and DFT didn't calculate them, so one may still be lower."]}, "run_times": {"this_property": ["Our DFT code, r²SCAN single point (2 atoms, 6×6×6 k-mesh): 3 s on 4 vCPUs (Intel Xeon).", "Our DFT code, HSE06 single point with band energies (2 atoms, 5×5×5 k-mesh, bands at 3 k-points): 2 s on 16 vCPUs (AMD EPYC 9R45).", "Our DFT code, r²SCAN single point with band energies (2 atoms, 8×8×8 k-mesh, bands at 4 k-points): 6 s on 4 vCPUs (Intel Xeon).", "Our DFT code, r²SCAN DFPT Γ-point phonons, permittivity and Born charges with their ground state (2 atoms, 6×6×6 k-mesh, 6×6×6 k-mesh for the density and further k-points of its own for the field's response): 13 s on 4 vCPUs (Intel Xeon).", "pydefect, finite-size charge corrections, 25 runs: 1 to 3 s each on 4 vCPUs (AMD EPYC), summing to 50 s.", "Its runs, timed or not, include those on the perfect crystal, and the semilocal search for the defect's structures."]}}